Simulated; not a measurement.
{"series": "on hydroxylated wurtzite ZnO(0001), with 5.6 bridging OH per nm²: first MEt₃ binds at O–H and loses Et as C₂H₆; and in this step H₂O replaces the grafted group's Et with OH, releasing C₂H₆", "what_changes": "the central atom M", "about": "These values are gathered from the members' own records, and the series may have further members that aren't given here. A pair of members is compared in the methods that have both. The methods disagree on it if two put it in opposite orders, each by more than any stated margin, and it's otherwise too close to tell if one is within that margin. Signs are counted likewise. A percentage is null where the mean size is within the margin. Agreement between methods doesn't show that they're right.", "quantities": [{"quantity": "the adsorption energy, in eV", "methods_and_checks": ["Plane-wave PAW DFT on slabs in the DFT code, with no zero-point terms. A learned potential proposed the structures, r²SCAN+rVV10 converged them, and any other method is a single point on those. This sort of step missed our check against measurements. Against 4 measured apparent activation energies, of silanes with silica's OH and of water with Al–CH₃, with zero-point terms added, r²SCAN+rVV10 was off by 0.27 eV on average (31% of their mean size), and too low in 2. On the same structures the error was 0.26 eV (30%) in HSE06-D3(BJ), 0.28 eV (33%) in rev-vdW-DF2, 0.48 eV (56%) in RPBE. Of 5 differences over 0.3 eV between those cases, r²SCAN+rVV10 had the right sign in 3, and was off by 0.45 eV (55%) on average. One reference was measured in supercritical CO₂, and one is our slope through two measured rates. No barrier of a metal precursor, or on a nitride, was checked. As a rough test of energies, one molecule's ligand exchanges in r²SCAN+rVV10 released this share of a whole cycle's measured heat, which includes the film's condensation: 72% for Al₂O₃. RPBE has no dispersion term, so can put a state that dispersion binds, as it does a large adsorbed molecule, far too high. The methods' agreement is therefore also counted without it."], "members": [{"member": "Ga", "note": "Its own record lists a doubt. In its adsorbed state a bond of the surface's own has already changed. Its path starts with one bond already parted, for which no saddle was located.", "r²SCAN+rVV10": -1.44, "HSE06-D3(BJ)": -1.42, "rev-vdW-DF2": -1.31, "RPBE": -0.8, "ωB97M-V": -1.31}, {"member": "In", "note": "Its own record lists a doubt. In its adsorbed state a bond of the surface's own has already changed. Its path starts with one bond already parted, for which no saddle was located.", "r²SCAN+rVV10": -1.43, "HSE06-D3(BJ)": -1.41, "rev-vdW-DF2": -1.3, "RPBE": -0.79, "ωB97M-V": -1.31}], "agreement": {"margin": 0.03, "all methods but RPBE": {"on_each_member's_sign": {"agree": 2, "disagree": 0}, "on_each_pair's_order": {"agree": 0, "disagree": 0, "too_close_to_tell": 1}}, "all methods": {"on_each_member's_sign": {"agree": 2, "disagree": 0}, "on_each_pair's_order": {"agree": 0, "disagree": 0, "too_close_to_tell": 1}}, "HSE06-D3(BJ) against r²SCAN+rVV10": {"on_each_member's_sign": {"agree": 2, "disagree": 0}, "on_each_pair's_order": {"agree": 0, "disagree": 0, "too_close_to_tell": 1}, "mean_difference": 0.02, "mean_absolute_difference_as_percent_of_the_mean_size": 1.4, "mean_absolute_difference_in_changes_between_members_as_percent_of_their_mean_size": null}, "rev-vdW-DF2 against r²SCAN+rVV10": {"on_each_member's_sign": {"agree": 2, "disagree": 0}, "on_each_pair's_order": {"agree": 0, "disagree": 0, "too_close_to_tell": 1}, "mean_difference": 0.13, "mean_absolute_difference_as_percent_of_the_mean_size": 9.1, "mean_absolute_difference_in_changes_between_members_as_percent_of_their_mean_size": null}, "ωB97M-V against r²SCAN+rVV10": {"on_each_member's_sign": {"agree": 2, "disagree": 0}, "on_each_pair's_order": {"agree": 0, "disagree": 0, "too_close_to_tell": 1}, "mean_difference": 0.125, "mean_absolute_difference_as_percent_of_the_mean_size": 8.7, "mean_absolute_difference_in_changes_between_members_as_percent_of_their_mean_size": null}, "RPBE against r²SCAN+rVV10": {"on_each_member's_sign": {"agree": 2, "disagree": 0}, "on_each_pair's_order": {"agree": 0, "disagree": 0, "too_close_to_tell": 1}, "mean_difference": 0.64, "mean_absolute_difference_as_percent_of_the_mean_size": 44.6, "mean_absolute_difference_in_changes_between_members_as_percent_of_their_mean_size": null}}}, {"quantity": "the reaction energy, in eV", "methods_and_checks": ["Plane-wave PAW DFT on slabs in the DFT code, with no zero-point terms. A learned potential proposed the structures, r²SCAN+rVV10 converged them, and any other method is a single point on those. This sort of step missed our check against measurements. Against 4 measured apparent activation energies, of silanes with silica's OH and of water with Al–CH₃, with zero-point terms added, r²SCAN+rVV10 was off by 0.27 eV on average (31% of their mean size), and too low in 2. On the same structures the error was 0.26 eV (30%) in HSE06-D3(BJ), 0.28 eV (33%) in rev-vdW-DF2, 0.48 eV (56%) in RPBE. Of 5 differences over 0.3 eV between those cases, r²SCAN+rVV10 had the right sign in 3, and was off by 0.45 eV (55%) on average. One reference was measured in supercritical CO₂, and one is our slope through two measured rates. No barrier of a metal precursor, or on a nitride, was checked. As a rough test of energies, one molecule's ligand exchanges in r²SCAN+rVV10 released this share of a whole cycle's measured heat, which includes the film's condensation: 72% for Al₂O₃. RPBE has no dispersion term, so can put a state that dispersion binds, as it does a large adsorbed molecule, far too high. The methods' agreement is therefore also counted without it."], "members": [{"member": "Ga", "note": "Its own record lists a doubt.", "r²SCAN+rVV10": -1.23, "HSE06-D3(BJ)": -1.13, "rev-vdW-DF2": -1.18, "RPBE": -1.6, "ωB97M-V": -1.16}, {"member": "In", "note": "Its own record lists a doubt.", "r²SCAN+rVV10": -1.13, "HSE06-D3(BJ)": -1.01, "rev-vdW-DF2": -1.08, "RPBE": -1.55, "ωB97M-V": -1.06}], "agreement": {"margin": 0.03, "all methods but RPBE": {"on_each_member's_sign": {"agree": 2, "disagree": 0}, "on_each_pair's_order": {"agree": 1, "disagree": 0}}, "all methods": {"on_each_member's_sign": {"agree": 2, "disagree": 0}, "on_each_pair's_order": {"agree": 1, "disagree": 0}}, "HSE06-D3(BJ) against r²SCAN+rVV10": {"on_each_member's_sign": {"agree": 2, "disagree": 0}, "on_each_pair's_order": {"agree": 1, "disagree": 0}, "mean_difference": 0.11, "mean_absolute_difference_as_percent_of_the_mean_size": 9.3, "mean_absolute_difference_in_changes_between_members_as_percent_of_their_mean_size": 20.0}, "rev-vdW-DF2 against r²SCAN+rVV10": {"on_each_member's_sign": {"agree": 2, "disagree": 0}, "on_each_pair's_order": {"agree": 1, "disagree": 0}, "mean_difference": 0.05, "mean_absolute_difference_as_percent_of_the_mean_size": 4.2, "mean_absolute_difference_in_changes_between_members_as_percent_of_their_mean_size": 0.0}, "ωB97M-V against r²SCAN+rVV10": {"on_each_member's_sign": {"agree": 2, "disagree": 0}, "on_each_pair's_order": {"agree": 1, "disagree": 0}, "mean_difference": 0.07, "mean_absolute_difference_as_percent_of_the_mean_size": 5.9, "mean_absolute_difference_in_changes_between_members_as_percent_of_their_mean_size": 0.0}, "RPBE against r²SCAN+rVV10": {"on_each_member's_sign": {"agree": 2, "disagree": 0}, "on_each_pair's_order": {"agree": 1, "disagree": 0}, "mean_difference": -0.395, "mean_absolute_difference_as_percent_of_the_mean_size": 33.5, "mean_absolute_difference_in_changes_between_members_as_percent_of_their_mean_size": 50.0}}}]}